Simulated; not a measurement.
{"formula": "BaPt2Bi2", "space_group": "P2_1/m", "property": "Bader charges", "method": {"name": "r²SCAN+rVV10, with Bader's analysis of the density", "program": "our DFT code", "known_error": "In our tests on over 100 crystals, our DFT code's and VASP's mean charges of an element differed by 0.01 e in the median, and by about 0.3 e at most, in perchlorates, where our DFT code's match a calculation with all the electrons."}, "notes": ["Sites are numbered by element in the order of the structure's list, and are given only where an element's atoms differ by 0.05 e or more.", "A Bader charge is not an oxidation state: in a salt it's usually smaller, and in an alloy it also counts how the atoms share the space.", "Our own script averages the atoms' charges, and gives any maximum of the density on a bond between two like atoms of a non-metal or metalloid to those atoms.", "Electrons between the atoms, as in an electride, count as an atom's unless the density has a maximum there.", "The values leave out spin–orbit coupling."], "values": {"mean_charges_e": {"Ba": 1.31, "Pt": -0.97, "Bi": 0.32}, "charges_of_unlike_sites_e": {"Pt1": -1.08, "Pt2": -0.87}, "mean_basin_volumes_Å3": {"Ba": 26.3, "Pt": 26.3, "Bi": 25.5}}, "structure": {"cell": {"a": 4.999, "b": 4.86, "c": 10.697, "beta": 92.09}, "sites": [["Ba", "2e", 0.2358, 0.25, 0.2426], ["Pt", "2e", 0.2555, 0.25, 0.6239], ["Pt", "2e", 0.8236, 0.25, 0.0022], ["Bi", "2e", 0.3057, 0.25, 0.8831], ["Bi", "2e", 0.749, 0.25, 0.5022]], "relaxed_in": "r²SCAN+rVV10", "starting_structure": "a calculated one, made by putting other elements into a structure from the Materials Project or the Crystallography Open Database and relaxing it with the learned potential PET-OMat"}, "ground_state": {"method": "r²SCAN+rVV10", "program": "our DFT code", "energy_above_hull_meV_per_atom": 0, "magnetic_order": "none"}, "run_times": {"this_property": ["Our DFT code, r²SCAN+rVV10 single point with Bader charges (10 atoms, 360 k-points): 22 s on 16 vCPUs (AMD EPYC)."]}}